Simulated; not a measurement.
{"material": "amorphous SiO₂/largely crystalline HfO₂ with an oxide layer of 75% La and 25% Zr", "family": "dipole layers between amorphous silica and largely crystalline hafnia", "design": {"dopant": "La", "codopant": "Zr", "share": 25}, "added_cations_1e14_per_cm2": {"La": 5.44, "Zr": 1.81}, "method": "Learned potentials made this structure. NEP89 quenched the two films, and PET-MAD relaxed them, and then, with every mass set to 25 u, melted the middle of the stack at 5000 K, held it at 3200 K for 4.5 ps, cooled it to 1400 K in 9 ps and then to 100 K, and relaxed it. r²SCAN at 500 eV (PAW, Γ point, dipole correction) then relaxed it for up to 12 steps, towards 0.12 eV/Å. Atoms tagged 0 stayed where the potentials put them, and those tagged 2 moved as one body. The undoped stacks' and crystalline oxides' values were calculated beforehand in the DFT code, with the same PAW files. A threshold shift is the vacuum step of a blank, which is the same stack with a layer of HfO₂, less this stack's.", "check_against_measurements": "This method missed its check: for six elements, differences between mean shifts were 0.32 V off, where 0.25 was allowed and predicting no change gives 0.44. That supports a large change's direction, and not its size. The other quantities are unchecked. No measured shift was compared for Zr.", "limits": "There is no silicon channel, gate metal or fixed charge, and the layer was put at the interface by hand. The potentials have no explicit long-range electrostatics. PET-MAD's energies favour large dipoles more than r²SCAN's do, so it probably exaggerates differences between layers. The slab's free faces can set its gap. The melt's height is fixed by an assumed volume for each oxide, which the added thickness mostly repeats.", "note": "This is one small glass. Its step scatters from glass to glass by 0.6 to 1.2 V, depending on the layer, so only the mean of many is a prediction. A state's shares are as the DFT code divides it among the atoms, and another division would give other shares.", "zero_of_the_shifts": "The blank only adds HfO₂ to HfO₂, which should shift nothing, yet its vacuum step lies 0.26 ± 0.05 V from that of the stack with no layer, for an unknown cause. So the zero of these shifts is unsure by about that much, and those from the blank were mostly more negative than the measured ones.", "threshold_shift_of_all_cells_V": {"mean": -0.582, "standard_error": 0.071, "cells": 128, "mean_from_the_stack_with_no_layer": -0.317}, "r2SCAN": {"vacuum_step_hafnia_less_silica_eV": -1.67, "slab_gap_eV": 4.307, "highest_filled_state_shares": {"O": 0.95, "Si": 0.01, "Hf": 0.02, "La": 0.02, "Zr": 0.0}, "lowest_empty_state_shares": {"O": 0.39, "Si": 0.0, "Hf": 0.6, "La": 0.0, "Zr": 0.01}, "threshold_shift_V": -0.155, "largest_force_left_eV_per_angstrom": 0.069, "dopants": {"La": {"effective_coordination_number": 5.24, "oxygen_bond_angstrom": 2.423, "share_of_its_oxygens_on_Si": 0.5, "share_of_its_oxygens_on_Hf": 0.4}, "Zr": {"effective_coordination_number": 5.07, "oxygen_bond_angstrom": 2.069, "share_of_its_oxygens_on_Si": 0.27, "share_of_its_oxygens_on_Hf": 0.64}}, "Si_O_Si_bridges": 40, "oxygens_on_one_Si": 16, "O_O_bonds": 0}, "structure_from_the_learned_potentials": {"cell_angstrom": [10.5, 10.5, 29.0], "elements": "O Si O O O O O O Si Si O O O Si O O O Si O O Si O O O Si Si O Si Si Si Si O O O O O O Si Si O Si O Si O O O O O Si Si O O O Si O O O Si O O Si O Si O O Si Si O O O O O Hf O O O Hf O O O O O O O O O Hf O Hf O O O O O O O Hf O O O O O Hf O Hf O O O Hf O Hf Hf Hf O O O Hf O Hf Hf O O O Hf Hf O Hf O Hf O O Hf O O O Hf O Hf Hf Hf O Hf O O O O O O O La O La O La O O O O O La La O Zr La Zr", "tags": "110000110001111101010001101100011000100010010101110001001001010101101000212111222211222212122122111221111212222212121111211221222122111112122111111111111111111111111", "positions_angstrom": [[8.374, 9.451, 16.317], [0.919, 0.905, 9.265], [7.84, 9.416, 5.646], [8.157, 5.403, 7.435], [1.144, 0.239, 5.892], [3.814, 4.537, 5.633], [6.508, 8.414, 10.172], [6.744, 0.738, 9.733], [5.002, 1.686, 6.168], [2.759, 5.348, 6.596], [5.724, 2.92, 5.422], [1.492, 6.71, 13.815], [4.512, 9.991, 10.05], [3.079, 9.73, 10.722], [9.236, 4.314, 12.252], [5.347, 5.89, 9.984], [7.448, 3.324, 8.944], [9.022, 5.617, 11.303], [1.737, 1.59, 8.015], [6.521, 2.723, 19.965], [8.158, 5.497, 5.808], [0.932, 2.723, 5.694], [3.029, 6.828, 6.014], [9.289, 5.083, 9.778], [9.763, 8.51, 11.715], [9.995, 9.21, 8.698], [7.463, 6.126, 11.349], [1.134, 0.641, 12.154], [6.322, 9.556, 6.212], [4.019, 7.942, 6.63], [8.679, 4.283, 8.485], [1.141, 1.542, 13.485], [9.951, 6.858, 11.845], [1.177, 5.092, 6.494], [6.14, 9.698, 7.83], [0.122, 8.522, 5.65], [0.348, 9.667, 12.245], [4.744, 5.787, 8.492], [5.435, 4.437, 5.877], [9.903, 0.354, 8.748], [6.158, 7.018, 10.948], [5.652, 0.36, 5.552], [0.051, 3.935, 6.272], [5.23, 7.082, 12.265], [9.838, 3.474, 7.667], [5.308, 2.855, 10.331], [8.956, 8.503, 7.686], [1.981, 10.257, 9.699], [8.312, 7.865, 15.728], [6.207, 2.23, 9.153], [4.578, 7.365, 8.066], [5.369, 8.294, 5.798], [9.338, 4.465, 5.318], [3.654, 6.074, 17.115], [8.583, 6.984, 5.407], [2.973, 9.179, 6.539], [0.69, 1.511, 10.795], [1.333, 9.26, 6.496], [5.412, 1.902, 7.713], [2.764, 0.186, 12.061], [9.041, 8.372, 6.064], [9.982, 3.748, 14.697], [1.845, 1.586, 6.395], [8.365, 8.939, 12.33], [5.596, 4.886, 7.439], [8.771, 3.502, 13.617], [5.998, 9.803, 9.434], [3.397, 1.702, 5.985], [9.788, 8.581, 10.113], [3.217, 5.222, 8.178], [0.969, 8.95, 8.053], [6.674, 5.241, 5.178], [6.474, 7.842, 23.396], [7.792, 6.574, 16.563], [10.43, 6.103, 23.769], [2.253, 6.063, 16.301], [8.287, 9.603, 18.362], [9.374, 2.5, 20.167], [2.372, 9.6, 23.816], [5.177, 9.591, 23.765], [2.691, 4.344, 21.992], [10.471, 4.355, 21.806], [1.939, 2.637, 16.175], [7.888, 2.361, 16.513], [2.373, 6.094, 23.81], [7.947, 0.845, 22.005], [6.473, 0.843, 23.392], [7.619, 9.596, 23.822], [0.142, 4.442, 19.762], [10.478, 0.846, 21.809], [1.309, 8.241, 17.594], [10.423, 2.607, 23.76], [2.696, 0.844, 22.001], [4.871, 6.273, 16.026], [5.228, 7.836, 21.807], [7.949, 7.849, 22.011], [5.302, 1.119, 19.605], [4.596, 1.749, 17.781], [4.005, 9.622, 16.648], [5.22, 4.341, 21.799], [2.367, 2.599, 23.811], [9.812, 7.625, 15.186], [8.041, 2.577, 18.506], [9.297, 7.754, 18.311], [2.78, 9.375, 18.261], [10.479, 7.86, 21.816], [6.728, 4.311, 18.079], [7.943, 4.35, 21.999], [3.811, 6.094, 22.282], [7.614, 2.596, 23.811], [9.061, 6.099, 22.295], [1.223, 4.348, 23.389], [1.244, 7.953, 15.49], [5.226, 0.838, 21.804], [9.36, 9.703, 20.118], [5.176, 6.087, 23.761], [5.222, 7.649, 19.717], [5.305, 10.156, 14.343], [0.296, 7.741, 19.626], [3.162, 7.075, 12.71], [5.172, 2.594, 23.758], [1.419, 9.455, 19.908], [4.094, 6.005, 20.256], [1.229, 7.849, 23.399], [1.224, 0.848, 23.394], [1.293, 2.825, 19.375], [3.812, 9.595, 22.288], [7.619, 6.092, 23.82], [9.056, 2.6, 22.286], [9.645, 0.896, 18.07], [10.429, 9.607, 23.78], [3.807, 2.595, 22.281], [3.878, 7.386, 18.128], [6.546, 6.075, 19.822], [4.294, 9.62, 19.86], [8.064, 6.044, 18.472], [3.418, 8.204, 14.388], [6.469, 4.344, 23.387], [0.367, 0.83, 19.678], [9.065, 9.6, 22.3], [2.697, 7.847, 22.004], [5.299, 4.394, 19.665], [3.96, 2.688, 20.095], [9.296, 6.109, 20.219], [7.043, 0.647, 18.741], [7.238, 4.043, 13.867], [9.284, 4.362, 18.274], [3.915, 4.604, 17.887], [3.259, 5.088, 12.626], [6.078, 3.775, 15.866], [6.707, 8.38, 18.615], [3.253, 0.744, 14.73], [1.271, 6.019, 19.46], [5.262, 4.02, 12.275], [7.034, 8.132, 14.721], [1.287, 9.939, 15.338], [2.016, 0.733, 18.244], [2.829, 8.195, 11.126], [8.67, 1.854, 13.601], [7.422, 10.344, 13.681], [10.198, 1.47, 15.665], [4.424, 2.948, 14.277], [5.077, 8.411, 15.443], [1.739, 4.44, 14.406], [2.81, 2.637, 17.995]]}, "structure_after_r2SCAN": {"cell_angstrom": [10.5, 10.5, 29.0], "elements": "O Si O O O O O O Si Si O O O Si O O O Si O O Si O O O Si Si O Si Si Si Si O O O O O O Si Si O Si O Si O O O O O Si Si O O O Si O O O Si O O Si O Si O O Si Si O O O O O Hf O O O Hf O O O O O O O O O Hf O Hf O O O O O O O Hf O O O O O Hf O Hf O O O Hf O Hf Hf Hf O O O Hf O Hf Hf O O O Hf Hf O Hf O Hf O O Hf O O O Hf O Hf Hf Hf O Hf O O O O O O O La O La O La O O O O O La La O Zr La Zr", "tags": "110000110001111101010001101100011000100010010101110001001001010101101000212111222211222212122122111221111212222212121111211221222122111112122111111111111111111111111", "positions_angstrom": [[8.458, 9.546, 16.034], [0.907, 0.919, 9.249], [7.84, 9.416, 5.646], [8.157, 5.403, 7.435], [1.144, 0.239, 5.892], [3.814, 4.537, 5.633], [6.512, 8.413, 10.14], [6.78, 0.74, 9.71], [5.002, 1.686, 6.168], [2.759, 5.348, 6.596], [5.724, 2.92, 5.422], [1.471, 6.735, 13.617], [4.526, 10.03, 10.026], [3.083, 9.746, 10.667], [9.34, 4.358, 12.178], [5.356, 5.89, 9.978], [7.448, 3.324, 8.944], [9.046, 5.665, 11.261], [1.737, 1.59, 8.015], [6.582, 2.805, 19.7], [8.158, 5.497, 5.808], [0.932, 2.723, 5.694], [3.029, 6.828, 6.014], [9.303, 5.119, 9.741], [9.753, 8.561, 11.703], [9.995, 9.21, 8.698], [7.474, 6.128, 11.316], [1.143, 0.689, 12.088], [6.322, 9.556, 6.212], [4.019, 7.942, 6.63], [8.679, 4.283, 8.485], [1.206, 1.65, 13.376], [9.929, 6.911, 11.838], [1.177, 5.092, 6.494], [6.14, 9.698, 7.83], [0.122, 8.522, 5.65], [0.332, 9.737, 12.218], [4.744, 5.787, 8.492], [5.435, 4.437, 5.877], [9.903, 0.354, 8.748], [6.176, 7.03, 10.932], [5.652, 0.36, 5.552], [0.051, 3.935, 6.272], [5.246, 7.102, 12.241], [9.838, 3.474, 7.667], [5.279, 2.82, 10.271], [8.956, 8.503, 7.686], [1.964, 10.271, 9.677], [8.365, 7.937, 15.472], [6.22, 2.214, 9.128], [4.578, 7.365, 8.066], [5.369, 8.294, 5.798], [9.338, 4.465, 5.318], [3.713, 6.115, 16.818], [8.583, 6.984, 5.407], [2.973, 9.179, 6.539], [0.699, 1.57, 10.748], [1.333, 9.26, 6.496], [5.412, 1.902, 7.713], [2.762, 0.194, 12.005], [9.041, 8.372, 6.064], [9.944, 3.771, 14.628], [1.845, 1.586, 6.395], [8.341, 9.014, 12.248], [5.596, 4.886, 7.439], [8.808, 3.506, 13.484], [6.014, 9.813, 9.427], [3.397, 1.702, 5.985], [9.814, 8.581, 10.105], [3.217, 5.222, 8.178], [0.969, 8.95, 8.053], [6.674, 5.241, 5.178], [6.559, 7.944, 23.101], [7.879, 6.63, 16.304], [10.515, 6.205, 23.474], [2.277, 6.091, 16.083], [8.356, 9.693, 18.078], [9.449, 2.598, 19.889], [2.457, 9.701, 23.522], [5.262, 9.693, 23.471], [2.775, 4.446, 21.698], [10.556, 4.457, 21.511], [2.001, 2.75, 15.968], [7.858, 2.36, 16.292], [2.458, 6.196, 23.515], [8.031, 0.947, 21.71], [6.557, 0.944, 23.098], [7.703, 9.698, 23.527], [0.217, 4.534, 19.472], [10.562, 0.948, 21.514], [1.392, 8.296, 17.378], [10.507, 2.709, 23.465], [2.781, 0.946, 21.706], [4.9, 6.262, 15.694], [5.312, 7.938, 21.512], [8.034, 7.951, 21.716], [5.372, 1.209, 19.313], [4.68, 1.869, 17.496], [4.093, 9.768, 16.437], [5.305, 4.443, 21.505], [2.451, 2.7, 23.516], [9.855, 7.708, 14.912], [8.098, 2.658, 18.251], [9.362, 7.851, 18.032], [2.842, 9.481, 18.003], [10.564, 7.962, 21.522], [6.825, 4.395, 17.847], [8.028, 4.452, 21.704], [3.896, 6.195, 21.988], [7.698, 2.698, 23.516], [9.146, 6.201, 22.0], [1.308, 4.45, 23.094], [1.298, 8.002, 15.277], [5.311, 0.94, 21.51], [9.432, 9.79, 19.836], [5.26, 6.189, 23.466], [5.299, 7.749, 19.408], [5.283, 10.112, 14.083], [0.374, 7.834, 19.333], [3.172, 7.076, 12.605], [5.256, 2.696, 23.463], [1.496, 9.555, 19.65], [4.167, 6.114, 19.951], [1.313, 7.951, 23.104], [1.308, 0.95, 23.099], [1.372, 2.912, 19.137], [3.897, 9.697, 21.993], [7.703, 6.194, 23.525], [9.141, 2.701, 21.991], [9.713, 0.974, 17.814], [10.513, 9.709, 23.485], [3.892, 2.697, 21.986], [4.011, 7.466, 17.761], [6.618, 6.191, 19.527], [4.356, 9.715, 19.58], [8.155, 6.108, 18.192], [3.371, 8.211, 14.297], [6.553, 4.445, 23.093], [0.446, 0.921, 19.407], [9.15, 9.701, 22.005], [2.782, 7.949, 21.709], [5.381, 4.5, 19.389], [4.033, 2.785, 19.81], [9.375, 6.196, 19.926], [7.118, 0.719, 18.518], [7.266, 4.015, 13.678], [9.376, 4.436, 17.976], [4.006, 4.677, 17.618], [3.256, 5.097, 12.507], [6.092, 3.803, 15.675], [6.758, 8.491, 18.286], [3.353, 0.824, 14.556], [1.348, 6.105, 19.198], [5.268, 4.048, 12.14], [7.03, 8.192, 14.552], [1.317, 9.994, 15.176], [2.079, 0.83, 17.971], [2.849, 8.204, 11.029], [8.783, 1.872, 13.386], [7.424, 10.458, 13.587], [10.297, 1.453, 15.48], [4.532, 2.884, 14.095], [5.091, 8.436, 15.277], [1.652, 4.448, 14.184], [2.883, 2.744, 17.765]]}, "run_times": ["melt and quench of 2 cells with the learned potential PET-MAD, 64 runs (165 atoms): 2,070 to 5,464 s each on 4 vCPUs (AMD EPYC, Intel Xeon).", "r²SCAN relaxation, 128 runs (165 atoms): 116 to 907 s each on 16 vCPUs (AMD EPYC, Intel Xeon).", "HSE06 single point, 4 runs (165 atoms): 551 to 879 s each on 16 vCPUs (AMD EPYC, Intel Xeon)."]}